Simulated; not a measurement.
{"formula": "FeSn2V3(PO4)6", "space_group": "P1", "property": "electric field gradients and quadrupole couplings", "method": {"name": "r²SCAN+U (U = 2.5 eV on Fe and 1 eV on V)", "program": "dft", "known_error": "In our tests on 74 crystals, none a known magnet or with a U, 83 quadrupole couplings lay typically 10% from the measured ones, but small ones can be far off, and in four salts with nearly degenerate d orbitals Fe's Mössbauer splittings were mostly 1.6 to 3 times too large."}, "notes": ["The gradients are for atoms at rest. Vzz is the tensor's principal value of largest size. A coupling is the size of eQVzz/h, for the isotope's tabulated quadrupole moment Q (Stone, IAEA, INDC(NDS)-0833, 2021). A site's number counts its element's sites in the structure's order.", "Spin–orbit coupling is left out, which can move the gradients at and beside Sn. In our tests it moved some heavy elements' by next to nothing, and Bi's in Bi₂Se₃ by over half.", "The gradients are those of the magnetic state, whose order, uneven filling of the orbitals or slight distortion can give a site a gradient or an asymmetry that the structure's symmetry forbids. Where it makes a site's atoms differ, the largest is given. An NQR line leaves out the hyperfine field of that order, which would split it.", "The remaining notes are on the crystal's structure and ground state.", "In our tests on oxides, the gap in r²SCAN with a U missed measured ones by 0.5 eV on average, and was about as often too wide as too narrow.", "r²SCAN+U can choose the wrong magnetic order, or give one to a crystal that really has none.", "With a U, an order of the d orbitals can distort a crystal far more than it really does."], "caution": "Some of these results are doubtful; see the notes after them.", "structure": {"cell": {"a": 8.33, "b": 8.334, "c": 9.069, "alpha": 90.2, "beta": 117.15, "gamma": 119.87}, "sites": [["Fe", "1a", 0, 0, 0], ["Sn", "1a", 0.2653, 0.1308, 0.4091], ["Sn", "1a", 0.3366, 0.6699, 0.0248], ["V", "1a", 0.0205, 0.5119, 0.5404], ["V", "1a", 0.6141, 0.3041, 0.9201], ["V", "1a", 0.6256, 0.8187, 0.4313], ["P", "1a", 0.0986, 0.4122, 0.2281], ["P", "1a", 0.1069, 0.2003, 0.725], ["P", "1a", 0.528, 0.906, 0.729], ["P", "1a", 0.533, 0.1259, 0.2285], ["P", "1a", 0.811, 0.6877, 0.2231], ["P", "1a", 0.8127, 0.6199, 0.726], ["O", "1a", 0.0591, 0.1803, 0.8715], ["O", "1a", 0.0688, 0.2121, 0.2037], ["O", "1a", 0.1037, 0.4581, 0.3939], ["O", "1a", 0.1455, 0.3939, 0.6937], ["O", "1a", 0.2998, 0.7547, 0.6882], ["O", "1a", 0.3103, 0.2029, 0.779], ["O", "1a", 0.3211, 0.5682, 0.2525], ["O", "1a", 0.3345, 0.1282, 0.2005], ["O", "1a", 0.4835, 0.9217, 0.2423], ["O", "1a", 0.541, 0.9059, 0.568], ["O", "1a", 0.5573, 0.1484, 0.0734], ["O", "1a", 0.5786, 0.1089, 0.7939], ["O", "1a", 0.6619, 0.4582, 0.7693], ["O", "1a", 0.6619, 0.5105, 0.0639], ["O", "1a", 0.665, 0.7453, 0.2329], ["O", "1a", 0.6732, 0.652, 0.5667], ["O", "1a", 0.6908, 0.88, 0.8792], ["O", "1a", 0.7305, 0.2734, 0.4004], ["O", "1a", 0.922, 0.0349, 0.5541], ["O", "1a", 0.9288, 0.4168, 0.0673], ["O", "1a", 0.9298, 0.6578, 0.3933], ["O", "1a", 0.9313, 0.5513, 0.6797], ["O", "1a", 0.9851, 0.8598, 0.1987], ["O", "1a", 0.9942, 0.8028, 0.8824]], "relaxed_in": "r²SCAN+U (U = 2.5 eV on Fe and 1 eV on V)", "starting_structure": "a calculated one from the Materials Project"}, "values": {"sites": {"Fe": {"Vzz_1e21_V_per_m2": 1.82, "asymmetry": 0.26}, "Sn1": {"Vzz_1e21_V_per_m2": -23.3, "asymmetry": 0.04}, "Sn2": {"Vzz_1e21_V_per_m2": -20.2, "asymmetry": 0.08}, "V1": {"Vzz_1e21_V_per_m2": 7.36, "asymmetry": 0.12, "Vzz_axis": "towards a neighbouring O", "isotope": "51V", "quadrupole_coupling_size_MHz": 9.25, "highest_NQR_line_MHz": 1.98}, "V2": {"Vzz_1e21_V_per_m2": 6.88, "asymmetry": 0.05, "Vzz_axis": "towards a neighbouring O", "isotope": "51V", "quadrupole_coupling_size_MHz": 8.65, "highest_NQR_line_MHz": 1.85}, "V3": {"Vzz_1e21_V_per_m2": -7.5, "asymmetry": 0.58, "Vzz_axis": "at 82° to its shortest bond (to O)", "isotope": "51V", "quadrupole_coupling_size_MHz": 9.43, "highest_NQR_line_MHz": 1.95}, "P1": {"Vzz_1e21_V_per_m2": -1.26, "asymmetry": 0.4}, "P2": {"Vzz_1e21_V_per_m2": -0.54, "asymmetry": 0.96}, "P3": {"Vzz_1e21_V_per_m2": 2.71, "asymmetry": 0.24}, "P4": {"Vzz_1e21_V_per_m2": 1.76, "asymmetry": 0.87}, "P5": {"Vzz_1e21_V_per_m2": -1.12, "asymmetry": 0.91}, "P6": {"Vzz_1e21_V_per_m2": 2.04, "asymmetry": 0.53}, "O1": {"Vzz_1e21_V_per_m2": 9.43, "asymmetry": 0.28, "isotope": "17O", "quadrupole_coupling_size_MHz": 5.84, "highest_NQR_line_MHz": 1.72}, "O2": {"Vzz_1e21_V_per_m2": 9.25, "asymmetry": 0.76, "isotope": "17O", "quadrupole_coupling_size_MHz": 5.73, "highest_NQR_line_MHz": 1.58}, "O3": {"Vzz_1e21_V_per_m2": 9.96, "asymmetry": 0.12, "isotope": "17O", "quadrupole_coupling_size_MHz": 6.16, "highest_NQR_line_MHz": 1.84}, "O4": {"Vzz_1e21_V_per_m2": 9.57, "asymmetry": 0.15, "isotope": "17O", "quadrupole_coupling_size_MHz": 5.92, "highest_NQR_line_MHz": 1.77}, "O5": {"Vzz_1e21_V_per_m2": 9.95, "asymmetry": 0.41, "isotope": "17O", "quadrupole_coupling_size_MHz": 6.16, "highest_NQR_line_MHz": 1.79}, "O6": {"Vzz_1e21_V_per_m2": 10.3, "asymmetry": 0.35, "isotope": "17O", "quadrupole_coupling_size_MHz": 6.38, "highest_NQR_line_MHz": 1.87}, "O7": {"Vzz_1e21_V_per_m2": 9.0, "asymmetry": 0.69, "isotope": "17O", "quadrupole_coupling_size_MHz": 5.57, "highest_NQR_line_MHz": 1.55}, "O8": {"Vzz_1e21_V_per_m2": 9.18, "asymmetry": 0.76, "isotope": "17O", "quadrupole_coupling_size_MHz": 5.68, "highest_NQR_line_MHz": 1.56}, "O9": {"Vzz_1e21_V_per_m2": 9.0, "asymmetry": 0.69, "isotope": "17O", "quadrupole_coupling_size_MHz": 5.57, "highest_NQR_line_MHz": 1.55}, "O10": {"Vzz_1e21_V_per_m2": 9.36, "asymmetry": 0.22, "isotope": "17O", "quadrupole_coupling_size_MHz": 5.79, "highest_NQR_line_MHz": 1.72}, "O11": {"Vzz_1e21_V_per_m2": 10.0, "asymmetry": 0.24, "isotope": "17O", "quadrupole_coupling_size_MHz": 6.21, "highest_NQR_line_MHz": 1.84}, "O12": {"Vzz_1e21_V_per_m2": 9.3, "asymmetry": 0.08, "isotope": "17O", "quadrupole_coupling_size_MHz": 5.75, "highest_NQR_line_MHz": 1.72}, "O13": {"Vzz_1e21_V_per_m2": 9.98, "asymmetry": 0.18, "isotope": "17O", "quadrupole_coupling_size_MHz": 6.18, "highest_NQR_line_MHz": 1.84}, "O14": {"Vzz_1e21_V_per_m2": 9.82, "asymmetry": 0.11, "isotope": "17O", "quadrupole_coupling_size_MHz": 6.08, "highest_NQR_line_MHz": 1.82}, "O15": {"Vzz_1e21_V_per_m2": 9.21, "asymmetry": 0.73, "isotope": "17O", "quadrupole_coupling_size_MHz": 5.7, "highest_NQR_line_MHz": 1.58}, "O16": {"Vzz_1e21_V_per_m2": 9.65, "asymmetry": 0.16, "isotope": "17O", "quadrupole_coupling_size_MHz": 5.97, "highest_NQR_line_MHz": 1.78}, "O17": {"Vzz_1e21_V_per_m2": 9.2, "asymmetry": 0.22, "isotope": "17O", "quadrupole_coupling_size_MHz": 5.7, "highest_NQR_line_MHz": 1.69}, "O18": {"Vzz_1e21_V_per_m2": 10.3, "asymmetry": 0.22, "isotope": "17O", "quadrupole_coupling_size_MHz": 6.35, "highest_NQR_line_MHz": 1.89}, "O19": {"Vzz_1e21_V_per_m2": 9.13, "asymmetry": 0.04, "isotope": "17O", "quadrupole_coupling_size_MHz": 5.65, "highest_NQR_line_MHz": 1.69}, "O20": {"Vzz_1e21_V_per_m2": 9.7, "asymmetry": 0.17, "isotope": "17O", "quadrupole_coupling_size_MHz": 6.01, "highest_NQR_line_MHz": 1.79}, "O21": {"Vzz_1e21_V_per_m2": 10.1, "asymmetry": 0.17, "isotope": "17O", "quadrupole_coupling_size_MHz": 6.28, "highest_NQR_line_MHz": 1.87}, "O22": {"Vzz_1e21_V_per_m2": 9.3, "asymmetry": 0.2, "isotope": "17O", "quadrupole_coupling_size_MHz": 5.76, "highest_NQR_line_MHz": 1.71}, "O23": {"Vzz_1e21_V_per_m2": 9.28, "asymmetry": 0.74, "isotope": "17O", "quadrupole_coupling_size_MHz": 5.74, "highest_NQR_line_MHz": 1.58}, "O24": {"Vzz_1e21_V_per_m2": 9.12, "asymmetry": 0.36, "isotope": "17O", "quadrupole_coupling_size_MHz": 5.65, "highest_NQR_line_MHz": 1.65}}}, "ground_state": {"method": "r²SCAN+U", "program": "dft", "energy_above_hull_meV_per_atom": 58, "magnetic_order": "antiferromagnetic"}, "notes_on_the_results": {"notes": ["By Löwdin's projections, V1's d orbitals hold 3.03 electrons, and dxy + dx²−y² − (dxz + dyz)/2 − dz² is +0.60, with z along the axis of Vzz; V2's d orbitals hold 3.04 electrons, and dxy + dx²−y² − (dxz + dyz)/2 − dz² is +0.60, with z along the axis of Vzz; V3's d orbitals hold 3.15 electrons, and dxy + dx²−y² − (dxz + dyz)/2 − dz² is −0.53, with z along the axis of Vzz. These counts move charge from anions to cations, so they compare only between sites with like neighbours, and to about 0.03 electron. A positive imbalance makes Vzz more positive, but uneven p orbitals, which aren't counted, often outweigh it.", "Where the asymmetry is near 1, Vzz's sign and axis say little.", "The remaining notes are on the crystal's structure and ground state.", "The crystal's relaxation began in space group R3 with 36 atoms in the primitive cell, and didn't keep that symmetry.", "The electrons with a U may settle in several states, and this is the lowest that a search found in this cell."]}, "run_times": {"this_property": ["r²SCAN+U single point with electric field gradients (72 atoms, 40 k-points, spin-polarised): 9.1 min on 16 vCPUs (AMD EPYC).", "r²SCAN+U single point (72 atoms, 40 k-points, spin-polarised): 8.7 min on 16 vCPUs (AMD EPYC).", "Together these used 4.7 vCPU-hours."]}}